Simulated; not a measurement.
{"formula": "MnSnO(PO4)", "space_group": "P-1", "property": "orbital make-up of the electronic states", "method": {"name": "r²SCAN+U (U = 1.7 eV on Mn), with Löwdin's projections of the states", "program": "our DFT code", "known_error": "In our tests on eleven compounds of Cr to Ni, VASP's U, which acts on other orbitals than our DFT code's, gave the d states 1 to 9 points more of the valence edge, in one made the lowest empty state another band's, and moved the d states' centre up by up to 0.4 eV and the anion's p down by up to 0.6 in the five where those were compared, while another choice of orbitals often changes a share by 10 to 60% of itself."}, "notes": ["Our DFT code projects the states on free atoms' orbitals, made orthogonal by Löwdin's method, and our own script averages over energy, so counts and shares are approximate.", "A shell's centre is the mean energy of the middle 80% of its filled states, over all its element's atoms, and its marks are the means around their 10% and 90% points. Its count includes its share of the bonds, so a formally empty shell has one too.", "What a shell has below the lowest energy that is counted, as in the 2s bands of N, O and F, is left out, so its count can be short.", "Energies are from the valence-band top, and states are counted down to −12 eV, or −17 for Sn 5s. A shell may have gaps between its marks, so its centre is a mean and needn't be a level. Weight in a distant band can pull a mark far out, and the centre too.", "The U lowers the filled states of the shell that it acts on and raises the empty ones, so these figures depend on its size.", "The shares of the highest filled and the lowest empty state are means over any states that are degenerate with them. Those within 0.3 eV can differ, since a flatter band nearby can outweigh that state.", "The rest of the states lies in shells that aren't named, such as most elements' outer s, or in no orbital, as between the atoms. Most metals' empty p shells aren't projected on, so their neighbours' counts and shares take in part of that weight.", "These states are calculated without spin–orbit coupling, which would split Sn 5p.", "The remaining notes are on the crystal's structure and ground state.", "In our tests on oxides of divalent Mn or Ni, the gap in r²SCAN with a U was mostly too narrow, by up to 1.8 eV.", "r²SCAN+U can choose the wrong magnetic order, or give one to a crystal that really has none."], "structure": {"cell": {"a": 5.248, "b": 6.229, "c": 6.494, "alpha": 104.55, "beta": 110.14, "gamma": 97.89}, "sites": [["Mn", "2i", 0.1648, 0.1134, 0.2923], ["Sn", "2i", 0.4167, 0.7231, 0.9727], ["P", "2i", 0.1729, 0.6658, 0.3869], ["O", "2i", 0.0451, 0.4196, 0.2131], ["O", "2i", 0.0601, 0.2295, 0.5838], ["O", "2i", 0.2485, 0.0152, 0.9561], ["O", "2i", 0.335, 0.8091, 0.2846], ["O", "2i", 0.3975, 0.6726, 0.6189]], "relaxed_in": "r²SCAN+U (U = 1.7 eV on Mn)", "starting_structure": "a calculated one from the Open Quantum Materials Database"}, "values": {"filled_shells": {"Mn 3d": {"electrons_per_atom": 5.2, "centre_eV": -2.17, "lower_mark_eV": -4.8, "upper_mark_eV": -0.4}, "Sn 5s": {"electrons_per_atom": 1.0, "centre_eV": -6.39, "lower_mark_eV": -9.8, "upper_mark_eV": -1.3}, "Sn 5p": {"electrons_per_atom": 1.2, "centre_eV": -4.54, "lower_mark_eV": -8.3, "upper_mark_eV": -1.2}, "P 3p": {"electrons_per_atom": 1.1, "centre_eV": -6.73, "lower_mark_eV": -8.1, "upper_mark_eV": -3.9}, "O 2p": {"electrons_per_atom": 5.1, "centre_eV": -4.29, "lower_mark_eV": -7.8, "upper_mark_eV": -1.8}}, "shares_within_0.3_eV_of_the_valence_band_top_percent": {"Mn 3d": 50, "O 2p": 45, "Sn 5p": 1, "the rest": 3}, "shares_within_0.3_eV_of_the_conduction_band_bottom_percent": {"Sn 5s": 56, "O 2p": 26, "Sn 5p": 3, "P 3p": 2, "Mn 3d": 2, "the rest": 11}, "shares_of_the_highest_filled_state_percent": {"Mn 3d": 48, "O 2p": 47, "Sn 5p": 2, "the rest": 2}, "shares_of_the_lowest_empty_state_percent": {"Sn 5s": 56, "O 2p": 24, "P 3p": 3, "Sn 5p": 2, "Mn 3d": 2, "the rest": 14}}, "ground_state": {"method": "r²SCAN+U", "program": "our DFT code", "energy_above_hull_meV_per_atom": 56, "magnetic_order": "antiferromagnetic"}, "run_times": {"this_property": ["Our DFT code, r²SCAN+U single point with density of states (32 atoms, 60 k-points, 540-point k-mesh for the density of states, spin-polarised): 2.5 min on 16 vCPUs (AMD EPYC)."]}}